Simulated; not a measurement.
{"property": "capture of carriers at a defect's level", "host": "monoclinic HfO₂", "formula": "HfO2", "space_group": "P2_1/c", "defect": "a vacancy of Hf next to a vacancy of O", "symbol": "v_Hf–v_O", "level": "(0/-1)", "lies_on": "site 2 of O's 2 kinds (3 Hf at a mean 2.08 Å in the crystal)", "series": ["Capture at the levels of v_Hf–v_O in monoclinic HfO₂", "Capture at the (0/-1) level of v_Hf in monoclinic HfO₂, alone and with a neighbouring defect", "Capture at the (0/-1) level of v_O in monoclinic HfO₂, alone and with a neighbouring defect"], "method": "Every value is calculated by DFT, and not measured, in our plane-wave PAW DFT code. Each is under its method's name: the screened hybrid HSE06; DD-r²SCAN, which is r²SCAN with a share of 1/ε∞ = 0.22 of unscreened exact exchange; the middle-range hybrid HISS; or plain r²SCAN, whose gap is too narrow. The cell has 144 sites, on r²SCAN's lattice, with one mean-value k-point and smooth cutoffs centred on 510 eV (HSE06 and HISS) and 540 eV (DD-r²SCAN and r²SCAN). Each charge's start came from a search of many sites, shapes and spins in r²SCAN and HSE06, on an earlier build. HSE06 relaxed those starts. To find two states that a downhill path joins, one charge's structure is then given the other charge and relaxed. Each method relaxed both states at those spins, and followed each along the line through the minima, with closed shells kept unpolarised. Lower electronic states were searched for at both minima's structures, and not at the other points. The points take a looser SCF tolerance than the default, which moved a test's energy by under 0.2 meV. Where the carrier leaves its orbital on the defect, the difference of the two curves is extended as a straight line. Levels have Kumagai and Oba's correction (Phys. Rev. B 89, 195205), and count from that method's own band edges. The ions beyond the cell are added, as a second vibration that a point charge displaces, to the relaxation energies, Huang–Rhys factors, light, barriers and cross-sections. Cross-sections follow Alkauskas, Yan and Van de Walle (Phys. Rev. B 90, 075202), on each method's anharmonic curves. All take HSE06's electron–phonon coupling with the bands within 26 meV of the edge, uncorrected for the cell's charge, and a point charge's Sommerfeld factor at HSE06's harmonic mean mass. That analysis is by our own code. There is no spin–orbit coupling, dispersion term, vibrational entropy or narrowing of the gap by vibrations.", "lab_check": {"result": "This kind missed most of the marks that were set before it was compared with measurements. Only its levels passed. The figures are HSE06's, mostly for Si, Ge and GaN, and no gate oxide or silicon nitride was checked.", "levels": "Passed in HSE06 and DD-r²SCAN, and missed in the other two. 55 of 57 were found, and missed by 0.13 eV on average (10% of the gap), and by up to 0.67. DD-r²SCAN's missed by 0.13, HISS's by 0.18 and r²SCAN's by 0.28. Differences within a host missed by 0.14 eV, which is 90% of their mean size, though those over 0.2 eV had the right sign in 93% of pairs. The only three in oxides (Ga₂O₃ and ZnO) were all about 0.4 eV too shallow (34 to 71% of their depth). HSE06's gaps of GaN and AlN are 8% too narrow, and the other hybrids' 5 to 16% too wide. Oxides' gaps may be further off.", "relaxation_energies": "Missed. 20 were too large by 0.17 eV on average (53% of the measured mean), as an offset and not a factor, and the other hybrids' were larger still. In GaN about 0.07 eV of that comes from how the measured ones are defined. Changes within a host were good to 28%, and those over 0.1 eV had the right sign in 96% of pairs. Ten phonon energies were 37% too low, largely as they leave out the ions beyond the cell.", "light": "Missed. All 16 energies were too low, by 0.45 eV on average (17%; DD-r²SCAN's missed by 12% and HISS's by 11%) and by up to 1.3 in ZnO, though changes over 0.2 eV within a host all had the right sign. Ten widths in GaN were within 11% on average, but their order was unreliable.", "cross_sections": "Missed badly. 30 of 44 got a value. The 16 that release under three times their relaxation energy were off by a median factor of 10, and by up to 10⁵. The other 14 were off by a median factor of about 6,000, and by up to 10¹⁰ or more, nearly all too low, as were all 7 at attractive centres.", "barriers": "Missed. The cross-sections' own had a value for only 11, which missed by 0.02 eV on average, or as much as their size. Of the 16 classical barriers on the curves, 8 were under 0.1 eV, and the rest were 0.12 to 2.3 eV. So a high barrier or a small cross-section here doesn't show that the real capture is slow."}, "known_error": "A random sample, of 69 levels of 25 defects, was repeated in HSE06 in a cell about twice as large, at one k-point. In gaps over 2 eV the levels moved by 0.3% of the gap on average, the relaxation energies by 1.5% of their mean and the barriers by 5% of theirs. In narrower gaps those were 1.3%, 7% and 27%, the last mostly in a few cases. Cross-sections typically moved under twofold, but at worst by over 10⁵ (in Ge). By the later, fuller set of those repeats, about one in nine distances between the minima, and one in seven Huang–Rhys factors, moved by 10% or more. Searching 26 crossings in all coordinates changed their barriers by about 20% of their mean, and lowered 5 by over 0.1 eV. In a small cell, VASP's HSE06 repeated 172 sums of the two relaxation energies to 0.3% of their mean in the wider gaps, and to 0.5% in the narrower. In one more it ended in another electronic state, and was 55% higher. A barrier that rests on an extended curve is rough. Searching 61 defects again, with three times the random moves, found a lower state at 7 of their 183 stable charges (4%).", "definitions": "Q is the mass-weighted distance along the straight line from the higher charge's minimum (x = 0) to the lower's (x = 1). A charge's relaxation energy is its energy at the other's structure above its own minimum. Its phonon energy is from the cell's curvature along Q about that minimum, and its Huang–Rhys factor counts the phonons in its relaxation. A barrier on the curves is the least classical energy at which the two states meet, with the carrier at its band's edge. Tunnelling or a crossing off the line can make a real activation energy far lower, and a repulsive centre's field adds to it. Marcus's is (released − λ)²/4λ, for the mean relaxation energy λ, where the two are within twofold. A capture is inverted if it releases more than the final charge's relaxation energy. Light's energies are vertical ones, between the level and that band's edge. They're given where they lie in the gap and both charges keep the carrier on the defect, and don't show that it glows. A width is at half height, for a Gaussian. It takes one vibration along the line for all those in the cell, and so is narrower than they would give wherever soft and stiff ones both take part. A cross-section is for direct capture by many phonons alone, into one final structure, and is the coefficient over √(3kT/m), with the density-of-states mass. It leaves out capture through excited or hydrogen-like states, other vibrations, Auger capture and light, so a real one can be far larger. The carrier is taken to be in its band, though many oxides trap holes by themselves. A host's atom between the sites, with an empty site beside it, has sometimes just swung aside by about 1 Å, with its bonds whole. A small v is a vacancy.", "notes_with_values_in_HSE06_unless_they_name_another_method": ["In this host HSE06 traps a hole with no defect, about 0.11 eV from its band's edge. So a defect binds one only by as much as its level is deeper than that.", "Some of these results are doubtful; see the notes after them."], "band_gap_eV": {"HSE06": 5.72, "DD-r²SCAN": 6.58, "HISS": 6.58, "r²SCAN": 4.59}, "level_above_valence_band_eV": {"HSE06": 1.85, "DD-r²SCAN": 2.0, "HISS": 2.32, "r²SCAN": 0.92}, "distance_between_the_minima_u½Å": {"HSE06": 5.7, "DD-r²SCAN": 5.84, "HISS": 5.75, "r²SCAN": 7.9}, "longest_move_of_an_atom_Å": {"HSE06": 0.92, "DD-r²SCAN": 0.97, "HISS": 0.94, "r²SCAN": 1.54}, "part_of_each_relaxation_energy_from_ions_beyond_the_cell_eV": 0.28, "states": [{"charge": 0, "net_spin_μB": 0, "structure_in_HSE06": "A 7-fold site of Hf is empty. A 3-fold site of O is empty. The two empty sites are 2.05 Å apart. Of the host's other atoms, these have drawn together: O–O from 2.79 to 1.45 Å. Of the host's other atoms, these have drawn apart: Hf–O from 2.14 to 2.96 Å.", "relaxation_is_a_rough_one_from_an_extended_curve_in": "HSE06", "relaxation_energy_eV": {"HSE06": 2.93, "DD-r²SCAN": 2.98, "HISS": 3.71, "r²SCAN": 1.65}, "phonon_energy_meV": {"HSE06": 84, "DD-r²SCAN": 80, "HISS": 92, "r²SCAN": 38}, "Huang_Rhys_factor": {"HSE06": 35.0, "DD-r²SCAN": 37.0, "HISS": 41.0, "r²SCAN": 40.0}}, {"charge": -1, "net_spin_μB": 1, "structure_in_HSE06": "A 7-fold site of Hf is empty. A 3-fold site of O is empty. The two empty sites are 2.05 Å apart.", "relaxation_energy_eV": {"HSE06": 3.91, "DD-r²SCAN": 4.25, "HISS": 4.34, "r²SCAN": 3.87}, "phonon_energy_meV": {"HSE06": 32, "DD-r²SCAN": 33, "HISS": 34, "r²SCAN": 31}, "Huang_Rhys_factor": {"HSE06": 120.0, "DD-r²SCAN": 120.0, "HISS": 120.0, "r²SCAN": 120.0}}], "electron_capture": {"reaction": "v_Hf–v_O(0) + e⁻ → v_Hf–v_O(-1)", "centre": "neutral", "energy_released_eV": {"HSE06": 3.87, "DD-r²SCAN": 4.58, "HISS": 4.25, "r²SCAN": 3.66}, "barrier_rests_on_an_extended_curve_in": "HSE06, DD-r²SCAN, HISS and r²SCAN", "barrier_on_the_curves_eV": {"HSE06": 0.01, "DD-r²SCAN": 0.0, "HISS": 0.03, "r²SCAN": 0.05}, "Marcus's_barrier_eV": {"HSE06": 0.01, "DD-r²SCAN": 0.06, "HISS": 0.0}, "emitted_light_eV": {"DD-r²SCAN": 0.33}, "no_cross_section": "No usable electron–phonon coupling was obtained."}, "hole_capture": {"reaction": "v_Hf–v_O(-1) + h⁺ → v_Hf–v_O(0)", "centre": "attractive", "energy_released_eV": {"HSE06": 1.85, "DD-r²SCAN": 2.0, "HISS": 2.32, "r²SCAN": 0.92}, "barrier_rests_on_an_extended_curve_in": "r²SCAN", "Marcus's_barrier_eV": {"HSE06": 0.18, "DD-r²SCAN": 0.18, "HISS": 0.18}, "absorbed_light_that_frees_the_carrier_eV": {"DD-r²SCAN": 6.25}, "doubts_on_the_cross_section": "The coupling along the line is very weak, as it is where symmetry forbids it, so other vibrations, or a band just past the edge, may carry the capture. The coupling was taken at a minimum beyond the stretch over which the curves follow one orbital, so it may be another orbital's. An attractive centre often captures much faster through its hydrogen-like states.", "direct_multiphonon_cross_section_at_300_K_cm²": {"HSE06": 1e-23, "DD-r²SCAN": 1.3e-23, "HISS": "under 1e-24"}, "in_HSE06": {"coupling_eV_per_u½Å": 0.001, "coupling_taken_at": "v_Hf–v_O(0)", "Sommerfeld_factor_at_300_K": 15.0, "coefficient_at_300_K_cm³_per_s": 6.6e-17, "cross_section_cm²": {"150 K": "under 1e-24", "450 K": 1.9e-21}, "its_activation_energy_near_300_K_eV": 0.4}}, "agreement_between_methods": {"the_level_lies": {"in the gap's lower half": "HSE06, DD-r²SCAN, HISS and r²SCAN"}, "the_lower_barrier_on_the_curves_is": {"the electron's": "HSE06, DD-r²SCAN, HISS and r²SCAN"}, "the_electron's_capture_is": {"not inverted": "HSE06, HISS and r²SCAN", "inverted": "DD-r²SCAN"}, "the_hole's_capture_is": {"not inverted": "HSE06, DD-r²SCAN, HISS and r²SCAN"}, "range_of_λ_among_the_hybrids_as_percent_of_its_mean": 16}, "atoms_in_HSE06": {"orbital_that_takes_the_carrier": "By Löwdin's projections at x = 0.5 and one k-point, which can make like atoms differ, it has 48% on O1 (mostly p) and 30% on O2 (mostly p), and 3% on the half of the atoms that is furthest from the defect.", "bonds_and_near_distances_that_change_most_Å_from_0_to_-1": ["O2–O1 1.446 → 2.784", "Hf4–O1 2.965 → 2.196", "O6–O1 3.122 → 3.702", "O7–O1 4.103 → 4.456", "O2–O5 3.831 → 4.161", "Hf3–O2 2.252 → 1.985", "Hf1–O2 2.114 → 1.925", "O14–Hf3 2.197 → 2.318", "O12–Hf6 2.134 → 2.038"], "shortest_distances_between_a_vacancy's_neighbours_Å": ["O–O 1.45 → 2.78 (2.79 in the perfect crystal)", "O–O 2.75 → 2.73 (2.53 in the perfect crystal)", "O–O 2.79 → 2.79 (2.57 in the perfect crystal)", "O–O 2.84 → 2.84 (2.65 in the perfect crystal)", "O–O 2.99 → 2.74 (2.53 in the perfect crystal)", "O–O 2.96 → 2.95 (2.65 in the perfect crystal)"], "columns": "atom | place at x = 0, in Å from the defect's middle | move to x = 1, in Å | moments at x = 0 and 1, in μB | Bader charges likewise", "nearest_atoms": ["O1 | 0.34 1.96 -0.08 | 0.17 -0.14 -0.90 | 0.00 0.83 | -0.70 -0.78", "O2 | 0.13 1.45 1.26 | -0.16 -0.16 0.44 | 0.00 0.03 | -0.77 -1.28", "O3 | 2.79 -0.97 0.94 | -0.02 0.02 -0.03 | 0.00 0.00 | -1.42 -1.44", "Hf1 | 1.61 0.21 2.13 | -0.08 0.04 0.01 | 0.00 0.00 | 2.75 2.73", "Hf2 | 2.13 -2.22 -0.68 | -0.01 0.02 0.00 | 0.00 0.00 | 2.74 2.73", "O4 | -1.60 -1.03 -1.66 | 0.00 0.00 -0.01 | 0.00 0.00 | -1.34 -1.34", "O5 | -2.03 1.71 -1.89 | -0.05 0.00 0.00 | 0.00 0.01 | -1.35 -1.35", "O6 | -2.58 1.78 1.01 | -0.04 0.00 -0.01 | 0.00 0.00 | -1.35 -1.36", "O7 | -2.09 -1.12 1.14 | 0.01 -0.01 -0.01 | 0.00 0.00 | -1.34 -1.34", "O8 | 1.25 -1.30 -2.32 | 0.00 -0.01 -0.03 | 0.00 0.00 | -1.37 -1.37", "O9 | 0.36 -1.25 2.69 | 0.06 -0.11 0.02 | 0.00 0.00 | -1.38 -1.38", "O10 | 0.31 -3.05 -0.77 | -0.01 0.02 0.01 | 0.00 0.00 | -1.37 -1.37", "Hf3 | -1.34 2.71 2.41 | 0.05 -0.07 0.02 | 0.00 0.00 | 2.78 2.76", "Hf4 | -0.53 2.70 -2.81 | 0.05 -0.04 0.07 | 0.00 0.01 | 2.75 2.76", "O11 | 0.73 1.21 -3.42 | 0.05 0.02 -0.06 | 0.00 0.04 | -1.36 -1.34", "Hf5 | 2.04 3.14 -0.45 | 0.04 0.03 -0.11 | 0.00 0.01 | 2.75 2.75", "O12 | 1.22 3.67 -2.30 | 0.05 0.12 -0.11 | 0.00 0.01 | -1.38 -1.36", "O13 | -0.42 1.82 4.10 | -0.11 0.18 0.25 | 0.00 0.00 | -1.38 -1.37", "O14 | -2.35 4.21 3.65 | -0.04 0.04 0.03 | 0.00 0.00 | -1.41 -1.41", "Hf6 | 2.44 5.22 -3.11 | 0.02 0.05 -0.05 | 0.00 0.00 | 2.77 2.76"]}, "curves_in_HSE06": {"columns": "x | Q in u½Å | the cell's energy in eV above its own minimum, of v_Hf–v_O(0) | of v_Hf–v_O(-1). Brackets mark a point that the curve leaves out, as one charge's electrons are changing their state there or before it, and a dash one that wasn't obtained.", "points": ["-0.25 | -1.43 | 2.661 | –", "-0.20 | -1.13 | 1.449 | –", "-0.14 | -0.80 | 0.629 | –", "-0.10 | -0.56 | 0.272 | (4.193)", "0.00 | 0.00 | 0.000 | (3.625)", "0.12 | 0.71 | 0.267 | 2.657", "0.25 | 1.43 | 0.813 | 1.737", "0.38 | 2.14 | 1.402 | 1.121", "0.50 | 2.85 | 1.915 | 0.726", "0.62 | 3.56 | 2.284 | 0.445", "0.75 | 4.28 | 2.474 | 0.221", "0.88 | 4.99 | 2.548 | 0.061", "1.00 | 5.70 | (2.583) | 0.000", "1.19 | 6.81 | (2.748) | 0.170", "1.36 | 7.76 | (3.103) | 0.618", "1.53 | 8.74 | (3.756) | 1.401", "1.72 | 9.80 | (4.796) | 2.601"]}, "host_crystal": {"primitive_cell_Å": ["5.1136 0.0000 -0.0068", "0.0000 5.1816 0.0000", "-0.8647 0.0000 5.2237"], "supercell_matrix": [[-1, 2, -1], [1, 2, 1], [2, -1, -1]], "nearest_image_Å": 12.4, "means_over_directions_in_r²SCAN": {"optical_permittivity": 4.55, "static_permittivity": 17.6, "mean_longitudinal_optical_phonon_meV": 83}, "masses_of_one_band_and_valley_in_HSE06": {"electron": {"density_of_states": 1.6, "harmonic_mean": 1.3}, "hole": {"density_of_states": 3.1, "harmonic_mean": 2.7}}}, "notes_on_the_results": {"notes_with_values_in_HSE06_unless_they_name_another_method": ["This v_Hf–v_O(0) lies 0.02 eV above the lowest that was found at that charge. The level between the two charges' lowest states is at 1.87 eV from the valence band's edge.", "At the other charge's structure v_Hf–v_O(0) has a lower electronic state than the one whose values are given: by 1.16 eV in DD-r²SCAN (net spin 0 μB), 1.39 eV in HISS (net spin 2 μB) and 0.54 eV in r²SCAN (net spin 2 μB).", "v_Hf–v_O(-1) is never the lowest charge (a negative U), by at least 0.19 eV: 0 and -2 are equal at 1.68 eV from the valence band's edge.", "When the lowest v_Hf–v_O(0) was given an electron, it relaxed to a state 0.12 eV above the lowest v_Hf–v_O(-1).", "In HSE06, DD-r²SCAN and HISS the carrier changes its orbital on the defect between the minima. The curves keep to one orbital, so barriers beyond that change are less sure.", "In HSE06, DD-r²SCAN and HISS an atom moves by over 0.6 Å, so one straight vibration describes the change only roughly.", "In r²SCAN an atom ended over 0.25 Å from its start, so the values are for another structure than HSE06's.", "In r²SCAN the relaxation energy of v_Hf–v_O(-1) is from a calculated point that the curves leave out, where the carrier has partly spread. The extended curve passes above it, at 4.35 eV, since the spreading lowers that point and the extension can overshoot, so the electron's barrier is rough.", "In r²SCAN the relaxation energy of v_Hf–v_O(0) is from a calculated point that the curves leave out, where the carrier has partly spread. The extended curve passes above it, at 2.60 eV, since the spreading lowers that point and the extension can overshoot, so the hole's barrier is rough.", "In r²SCAN the curves leave out one or more points at or between the minima, from where the energy or slope breaks from their trend, so barriers beyond that are less sure.", "In r²SCAN a curve has a hump between the minima, so the straight line is a poor path, and its barriers, phonon energies and cross-sections may be far off."]}, "run_times": ["HSE06 relaxation and search for lower electronic states in our DFT code, 4 runs (142 atoms): 29 to 59 s each on one H100.", "HSE06 in our DFT code: both charges' relaxations, the points of both curves, and the searches for lower electronic states (142 atoms): 325 s on one H100.", "HSE06 relaxation of the perfect supercell, and band edges in the primitive cell, in our DFT code (144 atoms): 19 s on one H200.", "HSE06 electron–phonon couplings with the band edges in our DFT code (142 atoms): 73 s on one H100.", "DD-r²SCAN in our DFT code: both charges' relaxations, the points of both curves, and the searches for lower electronic states (142 atoms): 414 s on one H100.", "DD-r²SCAN relaxation of the perfect supercell, and band edges in the primitive cell, in our DFT code (144 atoms): 17 s on one H200.", "HISS in our DFT code: both charges' relaxations, the points of both curves, and the searches for lower electronic states (142 atoms): 418 s on one H100.", "HISS relaxation of the perfect supercell, and band edges in the primitive cell, in our DFT code (144 atoms): 49 s on one H200.", "r²SCAN in our DFT code: both charges' relaxations, the points of both curves, and the searches for lower electronic states (142 atoms): 1,859 s on 32 vCPUs (AMD EPYC 9755).", "r²SCAN relaxation of the perfect supercell, and band edges in the primitive cell, in our DFT code (144 atoms): 20 s on 32 vCPUs (AMD EPYC)."]}